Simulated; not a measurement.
{"formula": "Ca8AuSb5", "space_group": "I-4", "property": "relaxed structure and formation energy", "method": {"name": "r²SCAN+rVV10", "program": "dft"}, "notes": ["A learned potential took the relaxation's first steps, and DFT finished it. No distortion of lower symmetry was looked for, except any that an order of spins or orbitals brings, so the crystal may be unstable against one.", "The values with spin–orbit coupling rest on a further run, with no atom moved. All the others leave it out.", "The hull is built from a list of measured and predicted phases of these elements, in the same method. Most of those were relaxed by a learned potential and then loosely by DFT, which in a few left the potential's cell as it was.", "In our tests the cohesive energies of 22 transition metals missed by 0.4 eV per atom on average, and a compound carries its elements' errors in proportion.", "A label such as Ca1 counts that element's sites, in the structure's order.", "The formation energy is relative to fcc Ca, fcc Au and rhombohedral Sb.", "Our list of phases has no other structure of this formula, so none was compared.", "Without spin–orbit coupling, a narrow gap in r²SCAN+rVV10 of a compound of Sb, Te, Hg or Tl can be too wide as well as too narrow.", "With spin–orbit coupling a gap in r²SCAN+rVV10 is usually too narrow, so it needn't be nearer the real one than the gap without."], "structure": {"cell": {"a": 9.39, "c": 9.395}, "sites": [["Ca", "8g", 0.0724, 0.329, 0.9525], ["Ca", "8g", 0.077, 0.1813, 0.3133], ["Au", "2a", 0, 0, 0], ["Sb", "2c", 0, 0.5, 0.25], ["Sb", "8g", 0.1317, 0.2506, 0.6328]], "relaxed_in": "r²SCAN+rVV10", "before_relaxation": {"source": "a guess, made by putting other elements into another crystal's structure, and relaxing or resizing it with learned potentials", "space_group": "I-4", "cell": {"a": 9.436, "c": 9.456}, "sites": [["Ca", "8g", 0.0716, 0.3283, 0.9533], ["Ca", "8g", 0.0771, 0.1808, 0.3125], ["Au", "2a", 0, 0, 0], ["Sb", "2c", 0, 0.5, 0.25], ["Sb", "8g", 0.132, 0.2502, 0.6329]]}}, "values": {"formation_energy_eV_per_atom": -1.161, "energy_above_hull_meV_per_atom": 22, "cohesive_energy_eV_per_atom": 3.7, "band_gap_eV": 0.87, "gap_is_direct": false, "least_direct_gap_eV": 1.1, "density_g_per_cm3": 4.52, "volume_Å3_per_atom": 29.58, "magnetic_order": "none", "formation_energy_with_spin_orbit_eV_per_atom": -1.155, "band_gap_with_spin_orbit_eV": 0.55, "least_direct_gap_with_spin_orbit_eV": 0.79, "dimensions_of_bonding": 3, "is_polar": false, "nearest_neighbours_Å": {"Ca–Sb": 3.11, "Ca–Au": 3.19}, "neighbours": {"Ca1": "5 Sb at 3.14 to 3.39 Å, 1 Au at 3.19 Å and 3 Ca (1 at 3.49, 1 at 3.54 and 1 at 3.66 Å)", "Ca2": "5 Sb at 3.11 to 3.40 Å, 1 Au at 3.48 Å and 3 Ca (1 at 3.54, 1 at 3.66 and 1 at 3.70 Å)", "Au": "8 Ca (4 at 3.19 and 4 at 3.48 Å)", "Sb1": "8 Ca (4 at 3.14 and 4 at 3.29 Å)", "Sb2": "8 Ca at 3.11 to 3.40 Å"}, "lowest_mixture_of_other_formulas": [{"formula": "Ca5AuSb3", "space_group": "Cmc2_1", "share_of_atoms": 0.643, "formation_energy_eV_per_atom": -1.164, "structure_is_from": "our own calculations"}, {"formula": "Ca16Sb11", "space_group": "P-42_1m", "share_of_atoms": 0.276, "formation_energy_eV_per_atom": -1.224, "structure_is_from": "Alexandria"}, {"formula": "Ca5Sb3", "space_group": "Pnma", "share_of_atoms": 0.082, "formation_energy_eV_per_atom": -1.196, "structure_is_from": "the Materials Project"}], "energy_above_that_mixture_meV_per_atom": 22}, "notes_on_the_results": {"notes": ["The relaxed crystal is itself among the listed phases, one built by analogy with a form of Ca₈AuBi₅.", "No moments survive from a start with parallel spins.", "The band gap is indirect, from Γ to a point near k = (0.58, 0.02, 0.23). The least direct gap lies at a point near k = (0.09, 0.53, 0.01). Here k is in the reciprocal axes of the conventional cell."], "on_the_method": {"known_error": "On compounds with a large volume per atom in our tests, it missed measured formation enthalpies by 0.06 eV per atom and volumes by 1.7% on average. Its competing phases and elements may have used any of our builds. Put on one zero, their energies agreed within 0.13 meV per atom in nine of ten, but about one magnetic run in fifty ended in another state."}}, "run_times": {"relaxation_and_ground_state": ["The learned potential PET-MAD, first guess at the structure, which DFT may not use (14 atoms): 11 s on 4 vCPUs (AMD EPYC).", "r²SCAN+rVV10 single point, 3 runs (14 atoms): from 12 s (3×3×3 k-mesh) to 31 s (96 k-points) on 4 vCPUs (AMD EPYC), summing to 66 s.", "r²SCAN+rVV10 single point (14 atoms, 128 k-points): 11 s on 16 vCPUs (AMD EPYC).", "r²SCAN+rVV10 relaxation (14 atoms, 45 k-points, 4 steps): 12 s on 16 vCPUs (AMD EPYC).", "r²SCAN+rVV10 single point with band energies, 4 runs (14 atoms, 4×4×4 k-mesh): from 11 s (bands at 15 k-points) to 17 s (bands at 30 k-points) on 16 vCPUs (AMD EPYC), summing to 59 s.", "r²SCAN+rVV10+SOC single point with band energies, 2 runs (14 atoms, 3×3×3 k-mesh): 17 s (with a search for the band edges over many further k-points) and 18 s (bands at 11 k-points) on 16 vCPUs (AMD EPYC).", "Together these used 36 vCPU-minutes."]}}